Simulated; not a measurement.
{"formula": "Nb3Ru2Au", "space_group": "P4/mmm", "property": "Mössbauer parameters", "of": {"nucleus": "99Ru"}, "method": {"name": "r²SCAN", "program": "dft", "known_error": "In our tests its isomer shifts missed 11 measured ones by 0.06 mm/s on average, of a range of 1.9."}, "notes": ["The parameters are for atoms at rest. Velocities are for the γ ray of 89.4 keV. The coupling is eQVzz, for the excited level's tabulated quadrupole moment Q of +231 mb (Stone, IAEA, INDC(NDS)-0833, 2021).", "The isomer shift is against Ru metal, from the density at the nucleus by a straight line that is fitted to the measured shifts of 11 sites. Four of those are complex ions, which we calculated in salts of our own choice. We haven't compared this nucleus's calculated couplings with measured ones.", "Spin–orbit coupling is left out, which can move the gradients at and beside Au. In our tests it moved some heavy elements' by next to nothing, and Bi's in Bi₂Se₃ by over half."], "structure": {"cell": {"a": 3.009, "c": 10.927}, "sites": [["Nb", "1a", 0, 0, 0], ["Nb", "2g", 0, 0, 0.3135], ["Ru", "2h", 0.5, 0.5, 0.1443], ["Au", "1d", 0.5, 0.5, 0.5]], "relaxed_in": "r²SCAN", "starting_structure": "a calculated one from the Alexandria database"}, "values": {"sites": {"Ru": {"isomer_shift_mm_per_s": 0.08, "quadrupole_coupling_mm_per_s": 0.15, "Vzz_1e21_V_per_m2": 1.98, "asymmetry": 0, "Vzz_axis": "along c"}}}, "ground_state": {"method": "r²SCAN", "program": "dft", "energy_above_hull_meV_per_atom": 63, "magnetic_order": "none"}, "notes_on_the_results": {"notes": ["By Löwdin's projections, Ru's d orbitals hold 7.29 electrons, and dxy + dx²−y² − (dxz + dyz)/2 − dz² is 0.00, with z along the axis of Vzz. These counts move charge from anions to cations, so they compare only between sites with like neighbours, and to about 0.03 electron. A positive imbalance makes Vzz more positive, but uneven p orbitals, which aren't counted, often outweigh it."]}, "run_times": {"this_property": ["r²SCAN single point with electric field gradients (6 atoms, 3,920 k-points): 10 s on 16 vCPUs (AMD EPYC).", "r²SCAN single point with electric field gradients (6 atoms, 1,800 k-points): 18 s on 4 vCPUs (AMD EPYC).", "r²SCAN single point (6 atoms, 864 k-points): 12 s on 4 vCPUs (AMD EPYC).", "Together these used 4.7 vCPU-minutes."]}}